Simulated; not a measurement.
{"formula": "ZrNi2Ga2", "space_group": "P4/nmm", "property": "Bader charges", "method": {"name": "r²SCAN, with Bader's analysis of the density", "program": "our DFT code", "known_error": "In our tests on over 100 crystals, our DFT code's and VASP's mean charges of an element differed by 0.01 e in the median, and by about 0.3 e at most, in perchlorates, where our DFT code's match a calculation with all the electrons."}, "notes": ["Sites are numbered by element in the order of the structure's list, and are given only where an element's atoms differ by 0.05 e or more.", "A Bader charge is not an oxidation state: in a salt it's usually smaller, and in an alloy it also counts how the atoms share the space.", "Our own script averages the atoms' charges, and gives any maximum of the density on a bond between two like atoms of a non-metal or metalloid to those atoms.", "Electrons between the atoms, as in an electride, count as an atom's unless the density has a maximum there."], "caution": "The crystal's structure or ground state is in some doubt; see the notes after the results.", "values": {"mean_charges_e": {"Zr": 1.68, "Ni": -0.71, "Ga": -0.12}, "charges_of_unlike_sites_e": {"Ni1": -0.44, "Ni2": -0.99, "Ga1": -0.04, "Ga2": -0.21}, "mean_basin_volumes_Å3": {"Zr": 14.8, "Ni": 14.8, "Ga": 14.6}}, "structure": {"origin_choice": 2, "cell": {"a": 3.835, "c": 10.016}, "sites": [["Zr", "2c", 0.25, 0.25, 0.2599], ["Ni", "2a", 0.75, 0.25, 0], ["Ni", "2c", 0.25, 0.25, 0.6396], ["Ga", "2b", 0.75, 0.25, 0.5], ["Ga", "2c", 0.25, 0.25, 0.8652]], "relaxed_in": "r²SCAN", "starting_structure": "a calculated one from the Alexandria database"}, "ground_state": {"method": "r²SCAN", "program": "our DFT code", "energy_above_hull_meV_per_atom": 89, "magnetic_order": "ferromagnetic", "kind_of_order_is_decided_in_this_method": false}, "notes_on_the_results": {"notes": ["The remaining notes are on the crystal's structure and ground state.", "The magnetic order is undecided, since the lowest states are too close to rank with confidence. DFT often gives a metal weak moments that the real one lacks, so this one's may not be real."]}, "run_times": {"this_property": ["Our DFT code, r²SCAN single point with Bader charges (10 atoms, 648 k-points, spin-polarised): 52 s on 16 vCPUs (Intel Xeon)."]}}